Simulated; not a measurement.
{"formula": "Mo2GeC", "space_group": "P6_3/mmc", "property": "orbital make-up of the electronic states", "method": {"name": "r²SCAN, with Löwdin's projections of the states", "program": "our DFT code", "known_error": "In our tests on 61 crystals, our DFT code and VASP agreed within 0.05 eV on a centre and 1 point on a share nine times in ten, but another choice of orbitals often changes a share by 10 to 60% of itself, and typically moves a centre by 0.1 eV, or by 0.3 for an early metal's d and 0.7 for a metal's p."}, "notes": ["Our DFT code projects the states on free atoms' orbitals, made orthogonal by Löwdin's method, and our own script averages over energy, so counts and shares are approximate.", "A shell's centre is the mean energy of the middle 80% of its filled states, over all its element's atoms, and its marks are the means around their 10% and 90% points. Its count includes its share of the bonds, so a formally empty shell has one too.", "Energies are from the Fermi level, and states are counted down to −17 eV. A shell may have gaps between its marks, so its centre is a mean and needn't be a level. Weight in a distant band can pull a mark far out, and the centre too.", "Densities of states are of both spins, and are converged to about 5%, except beside narrow peaks and in dips. Those at the Fermi level are averaged over about 0.1 eV, so beside a steep edge they take in its tail.", "The rest of the states lies in shells that aren't named, such as most elements' outer s, or in no orbital, as between the atoms. Most metals' empty p shells aren't projected on, so their neighbours' counts and shares take in part of that weight."], "structure": {"cell": {"a": 3.139, "c": 12.443}, "sites": [["Mo", "4f", "1/3", "2/3", 0.5898], ["Ge", "2c", "1/3", "2/3", 0.25], ["C", "2a", 0, 0, 0]], "relaxed_in": "r²SCAN", "starting_structure": "a calculated one from the Open Quantum Materials Database"}, "values": {"filled_shells": {"Mo 4d": {"electrons_per_atom": 5.2, "centre_eV": -3.71, "lower_mark_eV": -8.3, "upper_mark_eV": -0.6}, "Ge 4s": {"electrons_per_atom": 1.4, "centre_eV": -9.3, "lower_mark_eV": -11.3, "upper_mark_eV": -4.7}, "Ge 4p": {"electrons_per_atom": 2.7, "centre_eV": -3.89, "lower_mark_eV": -7.8, "upper_mark_eV": -1.2}, "C 2p": {"electrons_per_atom": 3.1, "centre_eV": -5.73, "lower_mark_eV": -7.0, "upper_mark_eV": -3.5}}, "states_at_the_fermi_level_per_eV_per_atom": 0.51, "mean_states_per_eV_per_atom_in_ranges_from_the_fermi_level": {"−1.5 to 0 eV": 0.46, "−0.3 to 0 eV": 0.5, "0 to 0.3 eV": 0.57, "0 to 1.5 eV": 0.74}, "shares_at_the_fermi_level_percent": {"Mo 4d": 79, "Ge 4p": 11, "C 2p": 5, "Ge 4s": 2, "the rest": 3}, "states_at_the_fermi_level_per_eV_per_atom_of_its_element": {"Mo 4d": 0.81, "Ge 4s": 0.031, "Ge 4p": 0.23, "C 2p": 0.11}}, "ground_state": {"method": "r²SCAN", "program": "our DFT code", "energy_above_hull_meV_per_atom": 96, "magnetic_order": "none"}, "notes_on_the_results": {"notes": ["Within 1.5 eV of the Fermi level the density of states, per eV and atom and averaged over about 0.1 eV, is highest (0.92) at +0.80 eV. Within 1.5 eV of the Fermi level it is lowest (0.31) at −1.30 eV."]}, "run_times": {"this_property": ["Our DFT code, r²SCAN single point with density of states (8 atoms, 507 k-points, 3,456-point k-mesh for the density of states): 17 s on 4 vCPUs (AMD EPYC)."]}}